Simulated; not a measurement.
{"formula": "Ba2Cu2SbO6", "space_group": "C2/m", "property": "electric field gradients and quadrupole couplings", "method": {"name": "r²SCAN+U (U = 3 eV on Cu)", "program": "dft", "known_error": "In our tests on 74 crystals, none a known magnet or with a U, 83 quadrupole couplings lay typically 10% from the measured ones, but small ones can be far off, and in four salts with nearly degenerate d orbitals Fe's Mössbauer splittings were mostly 1.6 to 3 times too large."}, "notes": ["The gradients are for atoms at rest. Vzz is the tensor's principal value of largest size. A coupling is the size of eQVzz/h, for the isotope's tabulated quadrupole moment Q (Stone, IAEA, INDC(NDS)-0833, 2021). A site's number counts its element's sites in the structure's order.", "Spin–orbit coupling is left out, which can move the gradients at and beside Sb. In our tests it moved some heavy elements' by next to nothing, and Bi's in Bi₂Se₃ by over half.", "The gradients are those of the magnetic state, whose order, uneven filling of the orbitals or slight distortion can give a site a gradient or an asymmetry that the structure's symmetry forbids. Where it makes a site's atoms differ, the largest is given. An NQR line leaves out the hyperfine field of that order, which would split it.", "The remaining notes are on the crystal's structure and ground state.", "r²SCAN+U can choose the wrong magnetic order, or give one to a crystal that really has none.", "With a U, an order of the d orbitals can distort a crystal far more than it really does."], "caution": "Some of these results are doubtful; see the notes after them.", "structure": {"cell": {"a": 10.343, "b": 5.808, "c": 6.253, "beta": 120.5}, "sites": [["Ba", "4i", 0.222, 0, 0.6885], ["Cu", "4i", 0.4305, 0, 0.2552], ["Sb", "2a", 0, 0, 0], ["O", "4i", 0.2199, 0, 0.1296], ["O", "8j", 0.0393, 0.2325, 0.2637]], "relaxed_in": "r²SCAN+U (U = 3 eV on Cu)", "starting_structure": "a calculated one from the Alexandria database"}, "values": {"sites": {"Ba": {"Vzz_1e21_V_per_m2": -2.74, "asymmetry": 0.51, "isotope": "137Ba", "quadrupole_coupling_size_MHz": 15.6, "highest_NQR_line_MHz": 8.15}, "Cu": {"Vzz_1e21_V_per_m2": 7.03, "asymmetry": 0.32, "Vzz_axis": "at 79° to its shortest bond (to O)", "isotope": "63Cu", "quadrupole_coupling_size_MHz": 37.4, "highest_NQR_line_MHz": 19.0}, "Sb": {"Vzz_1e21_V_per_m2": -2.04, "asymmetry": 0.51, "isotope": "121Sb", "quadrupole_coupling_size_MHz": 26.8, "highest_NQR_line_MHz": 7.68}, "O1": {"Vzz_1e21_V_per_m2": 10.2, "asymmetry": 0.25, "isotope": "17O", "quadrupole_coupling_size_MHz": 6.32, "highest_NQR_line_MHz": 1.87}, "O2": {"Vzz_1e21_V_per_m2": 9.28, "asymmetry": 0.4, "isotope": "17O", "quadrupole_coupling_size_MHz": 5.74, "highest_NQR_line_MHz": 1.67}}}, "ground_state": {"method": "r²SCAN+U", "program": "dft", "energy_above_hull_meV_per_atom": 69, "magnetic_order": "ferromagnetic", "kind_of_order_is_decided_in_this_method": false}, "notes_on_the_results": {"notes": ["By Löwdin's projections, Cu's d orbitals hold 9.57 electrons, and dxy + dx²−y² − (dxz + dyz)/2 − dz² is −0.22, with z along the axis of Vzz. These counts move charge from anions to cations, so they compare only between sites with like neighbours, and to about 0.03 electron. A positive imbalance makes Vzz more positive, but uneven p orbitals, which aren't counted, often outweigh it.", "At Ba, Sb, O1 and O2, a coarser mesh of k-points may change the gradient by up to a quarter, or by 0.04 × 10²¹ V/m² where it is small.", "The remaining notes are on the crystal's structure and ground state.", "The crystal's relaxation moved far from the starting structure.", "The crystal's relaxation began in space group R-3m with 11 atoms in the primitive cell, and didn't keep that symmetry.", "The magnetic order is undecided, since the lowest states are too close to rank with confidence.", "The electrons with a U may settle in several states, and this is the lowest that a search found in this cell.", "The ground state's Fermi level lies about 0.3 eV above a gap of about 0.4 eV, with 1 electron between them for every 11 atoms, and about 0.4 eV below a gap of about 0.8 eV, with 1 hole between them for every 11 atoms.", "The crystal comes out as a metal with its U, which suits insulators: a U favours moments, and an order of charges or orbitals that would open a gap can be missed."]}, "run_times": {"this_property": ["r²SCAN+U single point with electric field gradients, 2 runs (11 atoms, spin-polarised): 39 s (560 k-points) and 69 s (1,210 k-points) on 16 vCPUs (AMD EPYC).", "r²SCAN+U single point (11 atoms, 560 k-points, spin-polarised): 47 s on 16 vCPUs (AMD EPYC).", "Together these used 41 vCPU-minutes."]}}